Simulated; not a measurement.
{"formula": "BaCa6O(PO4)4", "space_group": "R-3m", "property": "dielectric response", "method": {"name": "r²SCAN perturbation theory, at 0 K", "program": "dft", "known_error": "In our tests against measurements, in r²SCAN, electronic permittivities of main-group and closed-shell compounds were typically 4% too high (65 crystals), and static ones under 20 were 4% off (85, mostly measured at room temperature)."}, "notes": ["The indices and the reflectance, at normal incidence, hold well below the gap and above the vibrations, and the polarisability is by Clausius and Mossotti's relation.", "Tensors have x along a and y in the plane of a and b, and a Born tensor is that of the atom at its site's listed position, with a row for each direction of the field. An element's sites are numbered in the structure's order.", "The listed frequencies are harmonic, at Γ and transverse, with each degenerate set given once. Stability away from Γ wasn't calculated.", "The remaining notes are on the crystal's structure and ground state.", "A measured crystal that otherwise matches it is reported with a distortion to a lower symmetry, which the calculated one lacks.", "The gap in r²SCAN is typically 20 to 30% too narrow, by our tests."], "structure": {"cell": {"a": 7.095, "c": 25.053}, "sites": [["Ba", "3a", 0, 0, 0], ["Ca", "18h", 0.1553, 0.8447, 0.4361], ["P", "6c", 0, 0, 0.1334], ["P", "6c", 0, 0, 0.317], ["O", "3b", 0, 0, 0.5], ["O", "6c", 0, 0, 0.1951], ["O", "6c", 0, 0, 0.3792], ["O", "18h", 0.1173, 0.8827, 0.7048], ["O", "18h", 0.1187, 0.8813, 0.1146]], "relaxed_in": "r²SCAN", "starting_structure": "a calculated one from the Open Quantum Materials Database"}, "values": {"static_permittivity": 11.3, "electronic_permittivity": 2.9, "ionic_permittivity": 8.39, "refractive_index": 1.7, "principal_refractive_indices": [1.702, 1.702, 1.702], "birefringence": 0.0, "reflectance_below_the_gap": 0.068, "electronic_polarisability_Å3_per_formula_unit": 33.7, "static_permittivity_tensor": [[10.5, 0, 0], [0, 10.5, 0], [0, 0, 12.9]], "electronic_permittivity_tensor": [[2.9, 0, 0], [0, 2.9, 0], [0, 0, 2.9]], "born_charges_e": [{"site": "Ba", "mean": 2.82, "tensor": [[2.91, 0, 0], [0, 2.91, 0], [0, 0, 2.65]]}, {"site": "Ca", "mean": 2.41, "tensor": [[2.52, -0.12, -0.14], [-0.12, 2.38, 0.08], [-0.08, 0.05, 2.34]]}, {"site": "P1", "mean": 3.36, "tensor": [[3.45, 0, 0], [0, 3.45, 0], [0, 0, 3.19]]}, {"site": "P2", "mean": 3.36, "tensor": [[3.15, 0, 0], [0, 3.15, 0], [0, 0, 3.79]]}, {"site": "O1", "mean": -2.24, "tensor": [[-2.2, 0, 0], [0, -2.2, 0], [0, 0, -2.32]]}, {"site": "O2", "mean": -1.76, "tensor": [[-1.45, 0, 0], [0, -1.45, 0], [0, 0, -2.37]]}, {"site": "O3", "mean": -1.89, "tensor": [[-1.36, 0, 0], [0, -1.36, 0], [0, 0, -2.94]]}, {"site": "O4", "mean": -1.75, "tensor": [[-2.06, 0.38, -0.23], [0.38, -1.62, 0.13], [-0.2, 0.11, -1.56]]}, {"site": "O5", "mean": -1.79, "tensor": [[-2.28, 0.5, 0.2], [0.5, -1.7, -0.12], [0.28, -0.16, -1.38]]}], "infrared_active_frequencies_cm-1": [75, 95, 97, 156, 172, 180, 225, 229, 262, 283, 292, 327, 354, 433, 470, 550, 555, 581, 587, 931, 977, 1006, 1033, 1077, 1092], "permittivity_that_each_adds": [1.31, 0.07, 0.85, 0.06, 1.41, 1.86, 0.73, 0.01, 0.11, 0.73, 0.01, 0.42, 0.12, 0.0, 0.02, 0.1, 0.02, 0.08, 0.03, 0.01, 0.0, 0.15, 0.19, 0.09, 0.0], "other_optical_frequencies_cm-1": [68, 115, 116, 123, 146, 155, 178, 184, 194, 212, 217, 257, 265, 271, 272, 291, 328, 418, 436, 562, 578, 597, 603, 934, 978, 1011, 1032, 1039, 1073], "highest_polar_longitudinal_frequency_cm-1": 1137}, "ground_state": {"method": "r²SCAN", "program": "dft", "energy_above_hull_meV_per_atom": 0, "magnetic_order": "none"}, "notes_on_the_results": {"notes": ["Of the 8.39 that the ions add to the mean permittivity, 1.86 comes from the vibration at 180 cm⁻¹ (kinetic energy 47% O, 39% Ca and 14% P), 1.41 from that at 172 cm⁻¹ (43% Ca, 39% O and 16% P) and 1.31 from that at 75 cm⁻¹ (47% O, 34% Ba and 17% Ca). The polar vibrations' mean frequency, weighted by what each adds and taken over inverse squares, is 134 cm⁻¹.", "The lowest optical vibration's kinetic energy is 55% O and 44% Ca, and the highest one's 58% O and 42% P.", "The structure's symmetry forbids piezoelectricity."]}, "run_times": {"this_property": ["r²SCAN DFPT Γ-point phonons, permittivity and Born charges with their ground state (28 atoms, 25 k-points, further k-points of its own for the field's response): 39 s on 16 vCPUs (AMD EPYC)."]}}